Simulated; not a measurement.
{"formula": "BaMoO4", "space_group": "I4_1/a", "property": "the optical frequencies, with the atoms that move in each", "method": {"name": "lattice dynamics at Γ, starting from the crystal as relaxed in LAK", "program": "VASP 6.6.1", "run_in": "LAK", "as_run": ["VASP calculated the vibrations at Γ from displacements in LAK, for the relaxed crystal."], "in_general": "The harmonic frequencies at the zone centre of the primitive cell are calculated in the ground state's own method and magnetic order, for a metal or an insulator. They leave out the longitudinal shift, anharmonicity and the rest of the zone, so they can't show that a crystal is stable. Against 15 or more crystals' measurements, r²SCAN's and HSE06's highest frequency was typically 2 or 3% off, more if soft. Our DFT code gives the force constants, or VASP the forces on displaced atoms, from which our own scripts take them. The scripts impose the crystal's symmetry and the acoustic sum rule, and find the modes."}, "notes": ["VASP calculated the vibrations at Γ from displacements in LAK, for the relaxed crystal."], "structure": {"origin_choice": 2, "cell": {"a": 5.646, "c": 12.831}, "sites": [["Ba", "4a", 0, 0.25, 0.125], ["Mo", "4b", 0, 0.25, 0.625], ["O", "16f", 0.1207, 0.0184, 0.7023]], "relaxed_in": "LAK", "starting_structure": "a measured one from the Crystallography Open Database"}, "values": {"lowest_optical_vibration_at_Γ_in_cm⁻¹": 80, "highest_vibration_at_Γ_without_the_longitudinal_shift_in_cm⁻¹": 899}, "notes_on_the_results": {"notes": ["Optical vibrations at Γ in cm⁻¹, each with the element that has the largest share of its kinetic energy: 80 (×2, 65% Ba), 80 (51% Mo), 102 (×2, 66% O), 115 (×2, 38% Mo), 130 (53% Ba), 139 (72% Ba), 149 (×2, 52% O), 150 (100% O), 197 (×2, 82% O), 200 (100% O), 287 (86% O), 322 (×2, 82% O), 323 (100% O), 327 (100% O), 352 (91% O), 362 (×2, 88% O), 373 (97% O), 375 (100% O), 784 (×2, 78% O), 788 (81% O), 799 (×2, 78% O), 829 (78% O), 897 (100% O), 899 (100% O). In a polar crystal these are the transverse frequencies.", "Each element's frequency in cm⁻¹, if one of its atoms moved in every primitive cell, all in step, with the other atoms held, as a root mean square over sites and directions: Ba 104, Mo 400 and O 494. The root mean square of all the frequencies at Γ, with the three acoustic ones as zero, is 437 cm⁻¹."]}, "run_times": {"this_calculation": ["VASP, LAK forces in one displaced cell for Γ phonons, 10 runs (12 atoms, 4×4×4 k-mesh): 2.0 to 2.6 min each on 16 vCPUs, summing to 22 min."]}}